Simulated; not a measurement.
{"formula": "Mg2SnI6", "space_group": "C2/m", "property": "Mössbauer parameters", "of": {"nucleus": "119Sn"}, "method": {"name": "r²SCAN+rVV10", "program": "dft", "known_error": "In our tests its isomer shifts missed 27 measured ones by 0.12 mm/s on average, and its splittings were typically a quarter off, and too large for tin(II)."}, "notes": ["The parameters are for atoms at rest. Velocities are for the γ ray of 23.87 keV. The splitting has the sign of eQVzz, for the excited level's tabulated quadrupole moment Q of −132 mb (Stone, IAEA, INDC(NDS)-0833, 2021).", "The isomer shift is against CaSnO₃ or SnO₂, from the density at the nucleus by a straight line that is fitted to the measured shifts of 27 sites. How well it ranks similar crystals hasn't been tested.", "Spin–orbit coupling is left out, which can move the gradients at and beside Sn and I. In our tests it moved some heavy elements' by next to nothing, and Bi's in Bi₂Se₃ by over half.", "The remaining notes are on the crystal's structure and ground state.", "The gap of a halide in r²SCAN+rVV10 is typically 25 to 35% too narrow, by our tests.", "With spin–orbit coupling a gap in r²SCAN+rVV10 is usually too narrow, so it needn't be nearer the real one than the gap without."], "structure": {"cell": {"a": 15.878, "b": 4.24, "c": 10.16, "beta": 104.43}, "sites": [["Mg", "4i", 0.3304, 0, 0.6613], ["Sn", "2a", 0, 0, 0], ["I", "4i", 0.0379, 0, 0.3202], ["I", "4i", 0.3018, 0, 0.3657], ["I", "4i", 0.3489, 0, 0.9558]], "relaxed_in": "r²SCAN+rVV10", "starting_structure": "a calculated one from the Alexandria database"}, "values": {"sites": {"Sn": {"isomer_shift_mm_per_s": 4.07, "quadrupole_splitting_mm_per_s": -0.09, "Vzz_1e21_V_per_m2": 1.1, "asymmetry": 0.46, "Vzz_axis": "at 70° to its shortest bond (to I)"}}}, "ground_state": {"method": "r²SCAN+rVV10", "program": "dft", "energy_above_hull_meV_per_atom": 12, "magnetic_order": "none"}, "notes_on_the_results": {"notes": ["By Löwdin's projections, Sn's valence shell holds 1.98 s and 1.72 p electrons, of which the p orbital along the axis of Vzz holds 0.56 electrons, and the two across it 0.58 each on average. These counts move charge from anions to cations, so they compare only between sites with like neighbours, and to about 0.03 electron. In our tests an imbalance of under 0.2 electron followed the gradient poorly. In a few test crystals an s electron was worth about +3.6 mm/s of shift, and a p electron −0.4."]}, "run_times": {"this_property": ["r²SCAN+rVV10 single point with electric field gradients (9 atoms, 120 k-points): 45 s on 4 vCPUs (Intel Xeon).", "r²SCAN+rVV10 single point (9 atoms, 120 k-points): 69 s on 4 vCPUs (Intel Xeon).", "Together these used 7.6 vCPU-minutes."]}}